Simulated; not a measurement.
{"formula": "Na2PdO2", "space_group": "Cmc2_1", "property": "band gap", "method": {"name": "HSE06, without phonons or spin–orbit coupling, but for the values that name the coupling", "program": "dft", "known_error": "We have no test on such crystals, and in our tests on nine compounds of Pd, Pt or Ir without moments, none an oxide, fluoride or chloride, HSE06 missed the measured gap by 0.3 eV on average, either way."}, "notes": ["If this gap lies between the filled and the empty d levels of Pd, excitations within that shell can absorb light far below it.", "HSE06's band edges were sought on its k-mesh, at points where the ground state's bands lie at or near their edges, and where its own levels pointed to a narrower gap. So a place that symmetry doesn't fix is usually taken from those bands, and is only rough.", "Coordinates of k are in the reciprocal axes of the conventional cell."], "caution": "The crystal's structure or ground state is in some doubt; see the notes after the results.", "values": {"band_gap_eV": 3.38, "gap_type": "indirect", "valence_top_at": "zone-boundary point k = (0, 1, 0.5)", "conduction_bottom_at": "near k = (0.27, 0.95, 0.42)", "least_direct_gap_eV": 3.84, "least_direct_gap_at": "near k = (0.33, 0, 0)", "band_gap_with_spin_orbit_eV": 3.37}, "structure": {"cell": {"a": 3.024, "b": 10.23, "c": 8.329}, "sites": [["Na", "4a", 0, 0.1028, 0], ["Na", "4a", 0, 0.3492, 0.1818], ["Pd", "4a", 0, 0.3782, 0.8447], ["O", "4a", 0, 0.0111, 0.2527], ["O", "4a", 0, 0.2306, 0.444]], "relaxed_in": "r²SCAN", "starting_structure": "a calculated one from the Open Quantum Materials Database"}, "ground_state": {"method": "r²SCAN", "program": "dft", "energy_above_hull_meV_per_atom": 8, "band_gap_eV": 1.87, "magnetic_order": "none"}, "notes_on_the_results": {"notes": ["The gap with spin–orbit coupling is HSE06's, less the 0.01 eV that the coupling takes from the gap in r²SCAN on this structure.", "The remaining notes are on the crystal's structure and ground state.", "The crystal lies 8 meV per atom above another structure of this formula, one built by analogy with a form of Na₂PtO₂, in space group Immm."]}, "run_times": {"this_property": ["HSE06 single point with band energies (10 atoms, 96 k-points, bands at 4 k-points): 18 s on 16 vCPUs (Intel Xeon).", "r²SCAN+SOC single point with band energies (10 atoms, 80 k-points, with a search for the band edges over many further k-points): 28 s on 16 vCPUs (Intel Xeon).", "Together these used 12 vCPU-minutes.", "Of these, the runs added for a study of the band edges with spin–orbit coupling (methods run: r²SCAN+SOC) used 7.5 vCPU-minutes.", "A calculation may also rest on runs that weren't added for it."]}}